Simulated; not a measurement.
{"material": "amorphous SiO₂/largely crystalline HfO₂ with an oxide layer of 50% Nb and 50% Sn", "family": "dipole layers between amorphous silica and largely crystalline hafnia", "design": {"dopant": "Sn", "codopant": "Nb", "share": 50}, "added_cations_1e14_per_cm2": {"Nb": 3.63, "Sn": 3.63}, "method": "Learned potentials made this structure. NEP89 quenched the two films, and PET-MAD relaxed them, and then, with every mass set to 25 u, melted the middle of the stack at 5000 K, held it at 3200 K for 4.5 ps, cooled it to 1400 K in 9 ps and then to 100 K, and relaxed it. r²SCAN at 500 eV (PAW, Γ point, dipole correction) then relaxed it for up to 12 steps, towards 0.12 eV/Å. Atoms tagged 0 stayed where the potentials put them, and those tagged 2 moved as one body. The undoped stacks' and crystalline oxides' values were calculated beforehand in the DFT code, with the same PAW files. A threshold shift is the vacuum step of a blank, which is the same stack with a layer of HfO₂, less this stack's.", "check_against_measurements": "This method missed its check: for six elements, differences between mean shifts were 0.32 V off, where 0.25 was allowed and predicting no change gives 0.44. That supports a large change's direction, and not its size. The other quantities are unchecked. No measured shift was compared for Nb. No measured shift was compared for Sn.", "limits": "There is no silicon channel, gate metal or fixed charge, and the layer was put at the interface by hand. The potentials have no explicit long-range electrostatics. PET-MAD's energies favour large dipoles more than r²SCAN's do, so it probably exaggerates differences between layers. The slab's free faces can set its gap. The melt's height is fixed by an assumed volume for each oxide, which the added thickness mostly repeats.", "note": "This is one small glass. Its step scatters from glass to glass by 0.6 to 1.2 V, depending on the layer, so only the mean of many is a prediction. A state's shares are as the DFT code divides it among the atoms, and another division would give other shares.", "zero_of_the_shifts": "The blank only adds HfO₂ to HfO₂, which should shift nothing, yet its vacuum step lies 0.26 ± 0.05 V from that of the stack with no layer, for an unknown cause. So the zero of these shifts is unsure by about that much, and those from the blank were mostly more negative than the measured ones. This layer's mean shift is negative from the blank and positive from the stack with no layer, so the calculation doesn't show which way it moves a threshold.", "threshold_shift_of_all_cells_V": {"mean": -0.095, "standard_error": 0.073, "cells": 119, "mean_from_the_stack_with_no_layer": 0.182}, "r2SCAN": {"vacuum_step_hafnia_less_silica_eV": -1.281, "slab_gap_eV": 3.154, "highest_filled_state_shares": {"O": 0.96, "Si": 0.0, "Hf": 0.04, "Sn": 0.0, "Nb": 0.0}, "lowest_empty_state_shares": {"O": 0.53, "Si": 0.04, "Hf": 0.02, "Sn": 0.36, "Nb": 0.05}, "threshold_shift_V": -0.263, "largest_force_left_eV_per_angstrom": 0.107, "dopants": {"Nb": {"effective_coordination_number": 5.1, "oxygen_bond_angstrom": 1.945, "share_of_its_oxygens_on_Si": 0.14, "share_of_its_oxygens_on_Hf": 0.67}, "Sn": {"effective_coordination_number": 4.39, "oxygen_bond_angstrom": 1.987, "share_of_its_oxygens_on_Si": 0.53, "share_of_its_oxygens_on_Hf": 0.29}}, "Si_O_Si_bridges": 41, "oxygens_on_one_Si": 14, "O_O_bonds": 0}, "structure_from_the_learned_potentials": {"cell_angstrom": [10.5, 10.5, 30.0], "elements": "O Si Si Si O O O Si O O O O O O O Si O O Si Si O O Si O O Si O O Si O Si O Si O Si O O O Si O O O O O Si Si O O O Si O O O O Si O O Si O O O O O Si O Si O Si Si Si O O O O O Hf O Hf O O Hf Hf Hf Hf Hf O O O Hf O O O O Hf O Hf O O O O O O O O O O O O O Hf O Hf Hf O Hf Hf O O O O Hf Hf O O O Hf O O Hf O Hf Hf Hf O O O Hf O O O O Hf O O Sn O O O O O O Sn O O O O O O O Sn Nb Sn Nb O Nb Nb O O O O", "tags": "11101010011010101100010010001110100001111110111101101010100001010011101011112111111121212122222122121222122212212221111121112221112222112212212111111111111111111111111111", "positions_angstrom": [[0.251, 0.05, 14.524], [6.331, 9.058, 10.736], [0.454, 10.361, 11.303], [6.634, 8.382, 7.69], [5.916, 1.006, 13.739], [3.826, 2.789, 9.005], [6.746, 10.494, 11.325], [9.465, 2.589, 8.457], [0.504, 2.255, 7.994], [10.149, 9.054, 10.692], [10.387, 6.318, 10.974], [0.215, 10.23, 7.951], [1.705, 9.757, 12.188], [9.564, 5.928, 6.27], [8.458, 3.862, 16.569], [0.152, 10.073, 6.316], [9.713, 3.854, 12.135], [4.709, 1.565, 11.457], [8.408, 1.641, 6.021], [4.251, 2.934, 7.465], [5.741, 6.997, 7.692], [6.367, 9.713, 15.712], [5.97, 5.375, 7.612], [7.142, 5.053, 6.549], [5.298, 5.979, 11.154], [5.689, 0.572, 6.283], [8.088, 7.968, 7.146], [10.138, 7.206, 8.581], [9.137, 2.367, 11.633], [4.169, 10.048, 17.316], [6.431, 4.964, 10.606], [8.391, 1.663, 7.656], [4.381, 2.94, 10.607], [6.766, 9.087, 9.132], [2.854, 0.858, 6.328], [1.548, 0.157, 5.656], [4.211, 0.313, 5.613], [1.226, 0.739, 10.156], [0.215, 7.626, 10.025], [4.72, 8.886, 10.825], [5.888, 3.493, 10.938], [4.554, 5.394, 13.587], [2.924, 2.598, 15.008], [4.683, 4.481, 7.166], [7.867, 7.68, 13.16], [3.356, 9.243, 16.123], [7.104, 7.993, 11.735], [9.212, 2.38, 10.021], [3.076, 2.492, 6.403], [6.676, 0.694, 15.15], [7.934, 5.266, 10.963], [6.43, 4.784, 9.048], [1.8, 7.894, 9.822], [9.149, 4.119, 8.061], [4.014, 5.492, 12.061], [2.651, 0.53, 7.939], [8.846, 6.381, 13.03], [9.586, 7.378, 7.047], [9.504, 0.503, 5.622], [8.792, 3.213, 5.622], [6.974, 1.133, 5.432], [3.467, 4.078, 11.389], [6.045, 9.573, 6.777], [6.227, 1.274, 12.158], [5.433, 1.809, 7.319], [8.686, 4.574, 6.567], [10.033, 1.019, 12.041], [9.244, 10.036, 14.679], [9.298, 5.428, 11.797], [1.196, 0.878, 8.572], [7.624, 2.176, 12.185], [10.424, 8.464, 6.15], [8.482, 2.538, 20.914], [6.975, 10.463, 18.682], [1.406, 2.492, 20.875], [8.484, 6.518, 19.284], [10.258, 1.24, 22.753], [3.159, 3.554, 20.289], [5.036, 7.946, 20.905], [10.292, 6.364, 15.465], [5.103, 1.003, 18.351], [10.2, 3.907, 20.409], [10.294, 9.185, 20.423], [6.753, 9.245, 20.411], [6.758, 5.019, 24.141], [0.798, 3.707, 16.138], [5.01, 8.971, 24.506], [4.987, 2.76, 20.874], [5.01, 7.603, 23.035], [8.468, 5.07, 20.706], [3.254, 3.768, 22.555], [6.758, 6.486, 22.747], [10.262, 3.768, 22.558], [10.258, 5.017, 24.144], [3.256, 1.239, 22.75], [8.493, 1.193, 19.329], [5.006, 3.721, 24.506], [1.511, 8.967, 24.507], [3.348, 7.846, 19.028], [10.257, 6.487, 22.751], [5.014, 10.368, 20.184], [1.51, 3.72, 24.518], [1.508, 0.91, 24.568], [8.508, 0.914, 24.567], [1.923, 3.358, 18.562], [8.505, 6.165, 24.565], [6.765, 3.766, 22.558], [5.009, 0.912, 24.56], [9.836, 5.033, 18.661], [5.009, 2.353, 23.034], [6.766, 9.016, 22.552], [0.148, 7.857, 16.818], [1.508, 7.602, 23.033], [1.507, 6.164, 24.565], [8.509, 7.604, 23.033], [1.794, 6.485, 19.338], [10.347, 7.752, 18.932], [3.261, 1.454, 19.298], [8.277, 0.812, 14.831], [1.519, 7.871, 20.916], [10.258, 10.264, 24.138], [3.343, 9.262, 20.472], [1.58, 10.313, 20.284], [5.613, 6.967, 16.978], [3.26, 6.488, 22.751], [6.761, 10.267, 24.137], [10.26, 9.016, 22.551], [8.611, 7.831, 20.876], [6.705, 3.902, 20.455], [3.469, 5.286, 19.127], [1.508, 2.355, 23.042], [8.51, 2.357, 23.04], [3.258, 10.264, 24.137], [8.514, 3.722, 24.517], [8.516, 10.331, 20.785], [6.761, 5.042, 18.541], [3.257, 5.016, 24.142], [6.762, 1.238, 22.748], [1.583, 1.15, 17.125], [5.01, 6.164, 24.568], [8.512, 8.97, 24.508], [5.094, 6.592, 19.179], [3.258, 9.016, 22.55], [1.39, 5.044, 20.641], [1.795, 1.031, 15.129], [3.2, 10.239, 14.857], [6.869, 2.49, 18.842], [5.471, 5.407, 20.692], [6.837, 7.769, 19.044], [1.836, 8.848, 16.632], [10.113, 2.443, 18.953], [7.208, 8.036, 16.329], [8.587, 6.892, 17.232], [9.13, 9.103, 16.042], [4.612, 3.014, 17.667], [8.759, 9.02, 13.504], [2.919, 6.667, 12.111], [3.929, 7.912, 15.35], [1.167, 6.172, 17.466], [2.918, 8.445, 11.323], [4.69, 6.176, 15.332], [2.817, 3.501, 16.786], [10.122, 4.949, 16.676], [3.351, 5.324, 16.173], [6.663, 3.644, 17.077], [1.301, 1.355, 18.958], [5.952, 4.671, 15.77], [6.329, 1.724, 16.367], [6.879, 7.327, 14.435], [10.148, 0.014, 18.808]]}, "structure_after_r2SCAN": {"cell_angstrom": [10.5, 10.5, 30.0], "elements": "O Si Si Si O O O Si O O O O O O O Si O O Si Si O O Si O O Si O O Si O Si O Si O Si O O O Si O O O O O Si Si O O O Si O O O O Si O O Si O O O O O Si O Si O Si Si Si O O O O O Hf O Hf O O Hf Hf Hf Hf Hf O O O Hf O O O O Hf O Hf O O O O O O O O O O O O O Hf O Hf Hf O Hf Hf O O O O Hf Hf O O O Hf O O Hf O Hf Hf Hf O O O Hf O O O O Hf O O Sn O O O O O O Sn O O O O O O O Sn Nb Sn Nb O Nb Nb O O O O", "tags": "11101010011010101100010010001110100001111110111101101010100001010011101011112111111121212122222122121222122212212221111121112221112222112212212111111111111111111111111111", "positions_angstrom": [[0.232, -0.233, 14.44], [6.328, 8.972, 10.72], [0.479, 10.302, 11.292], [6.634, 8.382, 7.69], [5.931, 0.789, 13.718], [3.826, 2.789, 9.005], [6.766, 10.384, 11.334], [9.465, 2.589, 8.457], [0.504, 2.255, 7.994], [10.199, 8.968, 10.71], [10.406, 6.194, 10.91], [0.215, 10.23, 7.951], [1.756, 9.727, 12.166], [9.564, 5.928, 6.27], [8.459, 3.434, 16.462], [0.152, 10.073, 6.316], [9.729, 3.751, 12.132], [4.726, 1.487, 11.458], [8.408, 1.641, 6.021], [4.251, 2.934, 7.465], [5.741, 6.997, 7.692], [6.361, 9.363, 15.602], [5.97, 5.375, 7.612], [7.142, 5.053, 6.549], [5.285, 5.882, 11.161], [5.689, 0.572, 6.283], [8.088, 7.968, 7.146], [10.138, 7.206, 8.581], [9.132, 2.276, 11.627], [4.145, 9.664, 17.225], [6.432, 4.886, 10.607], [8.391, 1.663, 7.656], [4.387, 2.857, 10.596], [6.766, 9.087, 9.132], [2.854, 0.858, 6.328], [1.548, 0.157, 5.656], [4.211, 0.313, 5.613], [1.227, 0.705, 10.15], [0.244, 7.542, 10.027], [4.714, 8.804, 10.803], [5.892, 3.409, 10.89], [4.557, 5.105, 13.526], [3.04, 2.176, 14.975], [4.683, 4.481, 7.166], [7.837, 7.513, 13.079], [3.333, 8.856, 16.043], [7.089, 7.849, 11.656], [9.203, 2.334, 10.014], [3.076, 2.492, 6.403], [6.66, 0.367, 15.109], [7.939, 5.139, 10.972], [6.43, 4.784, 9.048], [1.839, 7.777, 9.856], [9.149, 4.119, 8.061], [3.999, 5.365, 12.038], [2.651, 0.53, 7.939], [8.904, 6.293, 12.967], [9.586, 7.378, 7.047], [9.504, 0.503, 5.622], [8.792, 3.213, 5.622], [6.974, 1.133, 5.432], [3.437, 3.977, 11.35], [6.045, 9.573, 6.777], [6.235, 1.156, 12.158], [5.433, 1.809, 7.319], [8.686, 4.574, 6.567], [10.034, 0.936, 12.025], [9.23, 9.773, 14.657], [9.329, 5.313, 11.759], [1.196, 0.878, 8.572], [7.62, 2.08, 12.191], [10.424, 8.464, 6.15], [8.508, 2.039, 20.787], [6.969, 10.0, 18.569], [1.429, 2.016, 20.73], [8.507, 6.053, 19.148], [10.281, 0.714, 22.615], [3.22, 3.09, 20.139], [5.042, 7.424, 20.774], [10.272, 5.894, 15.32], [5.11, 0.6, 18.3], [10.229, 3.429, 20.28], [10.313, 8.706, 20.298], [6.753, 8.768, 20.292], [6.781, 4.493, 24.003], [0.836, 3.249, 15.98], [5.032, 8.445, 24.368], [5.036, 2.192, 20.725], [5.032, 7.077, 22.898], [8.473, 4.588, 20.568], [3.276, 3.243, 22.418], [6.78, 5.961, 22.609], [10.284, 3.242, 22.421], [10.28, 4.492, 24.006], [3.278, 0.713, 22.612], [8.513, 0.71, 19.21], [5.028, 3.196, 24.368], [1.533, 8.442, 24.369], [3.346, 7.361, 18.883], [10.28, 5.961, 22.613], [5.0, 9.862, 20.07], [1.532, 3.195, 24.38], [1.53, 0.384, 24.43], [8.53, 0.388, 24.429], [1.901, 2.915, 18.451], [8.527, 5.64, 24.427], [6.788, 3.24, 22.42], [5.032, 0.386, 24.422], [9.886, 4.597, 18.534], [5.031, 1.827, 22.897], [6.788, 8.49, 22.414], [0.14, 7.413, 16.672], [1.53, 7.076, 22.895], [1.529, 5.638, 24.427], [8.531, 7.079, 22.895], [1.771, 6.002, 19.196], [10.363, 7.309, 18.785], [3.265, 1.03, 19.188], [8.274, 0.544, 14.908], [1.532, 7.382, 20.776], [10.28, 9.739, 24.001], [3.344, 8.748, 20.348], [1.616, 9.828, 20.129], [5.656, 6.574, 16.885], [3.282, 5.962, 22.613], [6.783, 9.742, 23.999], [10.283, 8.491, 22.414], [8.655, 7.331, 20.744], [6.717, 3.418, 20.345], [3.435, 4.829, 18.948], [1.53, 1.829, 22.904], [8.532, 1.831, 22.902], [3.28, 9.738, 23.999], [8.536, 3.196, 24.379], [8.525, 9.834, 20.654], [6.77, 4.616, 18.45], [3.279, 4.491, 24.004], [6.784, 0.713, 22.61], [1.586, 0.699, 17.013], [5.032, 5.638, 24.43], [8.534, 8.445, 24.371], [5.081, 6.104, 19.082], [3.28, 8.49, 22.412], [1.402, 4.577, 20.52], [1.831, 0.666, 15.022], [3.18, 9.817, 14.745], [6.918, 2.048, 18.728], [5.347, 4.822, 20.56], [6.842, 7.284, 18.965], [1.812, 8.435, 16.518], [10.118, 1.98, 18.819], [7.21, 7.69, 16.23], [8.581, 6.508, 17.096], [9.144, 8.737, 15.946], [4.615, 2.657, 17.685], [8.67, 8.873, 13.434], [2.944, 6.578, 12.175], [3.938, 7.526, 15.303], [1.154, 5.742, 17.296], [2.935, 8.347, 11.364], [4.684, 5.796, 15.29], [2.854, 3.102, 16.723], [10.156, 4.486, 16.529], [3.339, 4.924, 16.102], [6.676, 3.241, 16.993], [1.301, 0.89, 18.841], [5.933, 4.269, 15.698], [6.247, 1.341, 16.344], [6.871, 7.045, 14.327], [10.165, -0.451, 18.698]]}, "run_times": ["melt and quench of 2 cells with the learned potential PET-MAD, 64 runs (170 atoms): 2,131 to 8,545 s each on 4 vCPUs (AMD EPYC, Intel Xeon).", "r²SCAN relaxation, 128 runs (170 atoms): 104 to 881 s each on 16 vCPUs (AMD EPYC, Intel Xeon).", "HSE06 single point, 3 runs (170 atoms): 659 to 1,040 s each on 16 vCPUs (AMD EPYC, Intel Xeon)."]}